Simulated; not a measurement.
{"formula": "HfPd8Sb2", "space_group": "Immm", "property": "Mössbauer parameters", "of": {"nucleus": "121Sb"}, "method": {"name": "r²SCAN", "program": "dft", "known_error": "In our tests its isomer shifts missed 16 measured ones by 0.5 mm/s on average, and its quadrupole couplings missed 83 measured ones of various elements, three of them Sb's, by 10% in the median."}, "notes": ["The parameters are for atoms at rest. Velocities are for the γ ray of 37.13 keV. The coupling is eQVzz, for the ground level's tabulated quadrupole moment Q of −543 mb (Stone, IAEA, INDC(NDS)-0833, 2021).", "The isomer shift is against InSb, from the density at the nucleus by a straight line that is fitted to the measured shifts of 16 sites. In our tests that line put InSb itself at +0.47 mm/s, and not at zero. How well it ranks similar crystals hasn't been tested.", "Spin–orbit coupling is left out, which can move the gradients at and beside Hf and Sb. In our tests it moved some heavy elements' by next to nothing, and Bi's in Bi₂Se₃ by over half."], "caution": "Some of these results are doubtful; see the notes after them.", "structure": {"cell": {"a": 3.998, "b": 7.509, "c": 12.406}, "sites": [["Hf", "2a", 0, 0, 0], ["Pd", "4h", 0, 0.2232, 0.5], ["Pd", "4j", 0.5, 0, 0.1497], ["Pd", "8l", 0, 0.2618, 0.1655], ["Sb", "4i", 0, 0, 0.3298]], "relaxed_in": "r²SCAN", "starting_structure": "a calculated one from the Alexandria database"}, "values": {"sites": {"Sb": {"isomer_shift_mm_per_s": 1.59, "quadrupole_coupling_mm_per_s": -1.15, "Vzz_1e21_V_per_m2": 2.63, "asymmetry": 0.79, "Vzz_axis": "along c"}}}, "ground_state": {"method": "r²SCAN", "program": "dft", "energy_above_hull_meV_per_atom": 33, "magnetic_order": "none"}, "notes_on_the_results": {"notes": ["At Sb, a coarser mesh of k-points changes the quadrupole coupling by 0.10 mm/s.", "By Löwdin's projections, Sb's valence shell holds 1.56 s and 3.37 p electrons, of which the p orbital along the axis of Vzz holds 1.13 electrons, and the two across it 1.12 each on average. These counts move charge from anions to cations, so they compare only between sites with like neighbours, and to about 0.03 electron. In our tests an imbalance of under 0.2 electron followed the gradient poorly. In a few test crystals an s electron was worth about −19 mm/s of shift, and a p electron +1."]}, "run_times": {"this_property": ["r²SCAN single point with electric field gradients, 2 runs (11 atoms): 13 s (540 k-points) and 22 s (1,080 k-points) on 16 vCPUs (AMD EPYC).", "r²SCAN single point (11 atoms, 540 k-points): 19 s on 16 vCPUs (AMD EPYC).", "Together these used 14 vCPU-minutes."]}}